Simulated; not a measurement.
{"formula": "C12H10MnN4O10", "space_group": "C2/c", "property": "effective masses", "method": {"name": "r²SCAN+rVV10 without spin–orbit coupling or phonons, as the bare bands' conductivity masses, averaged over each edge's carriers at 300 K", "program": "The DFT code and BoltzTraP2 26.3.1"}, "notes": ["A carrier's mass is the harmonic mean over directions.", "The distance to the next band is the least at one k-point, among the states within 0.1 eV of the edge.", "The moments are held in their order, which a real crystal may have lost at 300 K. Another order, even of nearly the same energy, can halve or double a heavy mass.", "Values are capped at 50 mₑ. A heavier mass is only rough, and the interpolation's noise can make it far too light.", "Coordinates of k are in the reciprocal axes of the conventional cell.", "The remaining notes are on the crystal's structure and ground state.", "Without a U, the gap in r²SCAN+rVV10 of a compound with moments on an open d shell can be several times too narrow.", "r²SCAN+rVV10 can choose the wrong magnetic order, or give one to a crystal that really has none."], "caution": "Some of these results are doubtful; see the notes after them.", "values": {"electron_mass_mₑ": 10, "electron_masses_by_direction_mₑ": {"at 11° from [10−1]": 8.9, "along b": 11, "at 4° from [101]": 11}, "electron_density_of_states_mass_mₑ": 7.8, "effective_density_of_conduction_states_at_300_K_per_cm3": 5.5e+20, "conduction_bottom_at": "near k = (0.57, 0, −0.48)", "distance_to_the_next_conduction_band_of_its_spin_eV": 0.0, "hole_mass_mₑ": "over 50", "hole_masses_by_direction_mₑ": {"at 14° from the normal to the ab plane": "over 50", "at 14° from a": "over 50", "along b": "over 50"}, "hole_density_of_states_mass_mₑ": 21, "effective_density_of_valence_states_at_300_K_per_cm3": 2.5e+21, "valence_top_at": "Γ", "distance_to_the_next_valence_band_of_its_spin_eV": 0.09}, "structure": {"cell": {"a": 14.279, "b": 8.247, "c": 12.837, "beta": 114.11}, "sites": [["Mn", "4e", 0, 0.0112, 0.25], ["C", "8f", 0.0085, 0.1873, 0.9542], ["C", "8f", 0.0174, 0.2754, 0.4687], ["C", "8f", 0.0568, 0.3183, 0.1514], ["C", "8f", 0.1161, 0.1336, 0.9784], ["C", "8f", 0.1599, 0.1885, 0.6743], ["C", "8f", 0.185, 0.2819, 0.5989], ["O", "8f", 0.0851, 0.2071, 0.2245], ["O", "8f", 0.0789, 0.4654, 0.1697], ["O", "8f", 0.1278, 0.0401, 0.9071], ["O", "8f", 0.1427, 0.4405, 0.872], ["O", "8f", 0.186, 0.1846, 0.0687], ["N", "8f", 0.0631, 0.1453, 0.6478], ["N", "8f", 0.1139, 0.3253, 0.4977], ["H", "8f", 0.1196, 0.516, 0.289], ["H", "8f", 0.1365, 0.4676, 0.4222], ["H", "8f", 0.2174, 0.1519, 0.7568], ["H", "8f", 0.2174, 0.3905, 0.9029], ["H", "8f", 0.2628, 0.3237, 0.6215]], "relaxed_in": "r²SCAN+rVV10", "starting_structure": "a measured one from the Crystallography Open Database"}, "ground_state": {"method": "r²SCAN+rVV10", "program": "dft", "energy_above_hull_meV_per_atom": 192, "magnetic_order": "antiferromagnetic", "kind_of_order_is_decided_in_this_method": false}, "notes_on_the_results": {"notes": ["The valence band comes within 0.02 eV of its top at a point near k = (0.57, 0, −0.48) too.", "Holes, whose edge lies at Γ: 560 mₑ at 14° from the normal to the ab plane, 860 at 14° from a and 920 along b, with a harmonic mean of 740. Their band comes within 0.02 eV of that edge at a point near k = (0.57, 0, −0.48), where the gap counts as direct. Their density-of-states mass, with all bands and valleys, is 21.4 mₑ. At the edge's own wavevector, the next band of its spin lies 0.12 eV lower. Among the states within 0.1 eV of the edge, that vertical distance falls to about 0.09 eV.", "The gap of these bands, 1.15 eV, is well under HSE06's, 2.85, so their edges may be other states than the real ones, or have other shapes.", "The remaining notes are on the crystal's structure and ground state.", "Its volume ends 5% smaller than in the measured structure from which it began. The calculation leaves out thermal and zero-point expansion.", "The magnetic order is undecided, since the lowest states are too close to rank with confidence.", "The gap depends on the order: in r²SCAN+rVV10 and on the same k-points, another state, with a net moment of 5.0 μB per formula unit, has a gap that is 0.09 eV narrower."], "on_the_method": {"known_error": "We have no test on magnets or on bands as narrow as its electrons' and holes', whose masses depend strongly on the functional, and whose real carriers often hop as small polarons."}}, "run_times": {"this_property": ["r²SCAN+rVV10 single point with band energies, 6 runs (74 atoms, 75 k-points, spin-polarised): from 52 s (bands at 18 k-points) to 5.7 min (bands at 320 k-points) on 16 vCPUs (AMD EPYC), summing to 18 min.", "BoltzTraP2, band interpolation and Boltzmann transport (74 atoms, 12 bands, 178 irreducible k-points): 5 s on 4 vCPUs (AMD EPYC).", "Together these used 4.8 vCPU-hours."]}}